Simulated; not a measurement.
{"formula": "TmRh3B2", "space_group": "P6/mmm", "property": "orbital make-up of the electronic states", "method": {"name": "r²SCAN, with Löwdin's projections of the states", "program": "our DFT code", "known_error": "In our tests on 61 crystals, our DFT code and VASP agreed within 0.05 eV on a centre and 1 point on a share nine times in ten, but another choice of orbitals often changes a share by 10 to 60% of itself, and typically moves a centre by 0.1 eV, or by 0.3 for an early metal's d and 0.7 for a metal's p."}, "notes": ["Our DFT code projects the states on free atoms' orbitals, made orthogonal by Löwdin's method, and our own script averages over energy, so counts and shares are approximate.", "A shell's centre is the mean energy of the middle 80% of its filled states, over all its element's atoms, and its marks are the means around their 10% and 90% points. Its count includes its share of the bonds, so a formally empty shell has one too.", "Energies are from the Fermi level, and states are counted down to −12 eV, or −17 for Tm 5d and B 2p. A shell may have gaps between its marks, so its centre is a mean and needn't be a level. Weight in a distant band can pull a mark far out, and the centre too.", "Densities of states are of both spins, and are converged to about 5%, except beside narrow peaks and in dips. Those at the Fermi level are averaged over about 0.1 eV, so beside a steep edge they take in its tail.", "The rest of the states lies in shells that aren't named, such as most elements' outer s, or in no orbital, as between the atoms. Most metals' empty p shells aren't projected on, so their neighbours' counts and shares take in part of that weight.", "The d shell of Tm is wide enough to take in part of the neighbours' states, so its weight in the filled states and at the Fermi level can be too high.", "The remaining notes are on the crystal's structure and ground state.", "Tm is calculated as trivalent, with its 4f electrons held in the core, so their moment and levels are left out. Its PAW file is pslibrary's, regenerated with an added f projector that was set by agreement with VASP."], "values": {"filled_shells": {"Tm 5d": {"electrons_per_atom": 2.0, "centre_eV": -3.01, "lower_mark_eV": -6.9, "upper_mark_eV": -0.5}, "Rh 4d": {"electrons_per_atom": 8.2, "centre_eV": -3.37, "lower_mark_eV": -6.2, "upper_mark_eV": -1.3}, "B 2p": {"electrons_per_atom": 2.4, "centre_eV": -4.43, "lower_mark_eV": -6.6, "upper_mark_eV": -1.3}}, "states_at_the_fermi_level_per_eV_per_atom": 0.35, "mean_states_per_eV_per_atom_in_ranges_from_the_fermi_level": {"−1.5 to 0 eV": 0.49, "−0.3 to 0 eV": 0.4, "0 to 0.3 eV": 0.32, "0 to 1.5 eV": 0.36}, "shares_at_the_fermi_level_percent": {"Rh 4d": 54, "B 2p": 19, "Tm 5d": 14, "the rest": 12}, "states_at_the_fermi_level_per_eV_per_atom_of_its_element": {"Tm 5d": 0.3, "Rh 4d": 0.38, "B 2p": 0.2}}, "structure": {"cell": {"a": 5.363, "c": 3.105}, "sites": [["Tm", "1a", 0, 0, 0], ["Rh", "3g", 0.5, 0, 0.5], ["B", "2c", "1/3", "2/3", 0]], "relaxed_in": "r²SCAN", "starting_structure": "a calculated one from the Materials Project"}, "ground_state": {"method": "r²SCAN", "program": "our DFT code", "energy_above_hull_meV_per_atom": 3, "magnetic_order_without_4f_moments": "none"}, "notes_on_the_results": {"notes": ["Within 1.5 eV of the Fermi level the density of states, per eV and atom and averaged over about 0.1 eV, is highest (1.06) at the lower end of that range. Within 1.5 eV of the Fermi level it is lowest (0.24) at +0.50 eV."]}, "run_times": {"this_property": ["Our DFT code, r²SCAN single point with density of states (6 atoms, 704 k-points, 4,116-point k-mesh for the density of states): 23 s on 4 vCPUs (AMD EPYC)."]}}